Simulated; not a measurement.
{"step": "Al(N(CH3)2)3* → Al(N(CH3)2)2* + N(CH3)2*", "covered_by": "dmap*, 4 in the cell, or 2.2 a nm²", "abbreviations": {"dmap": "1-dimethylamino-2-propoxide, C5H12NO"}, "face": "θ-CuAl₂(001)", "about": "Part of a network of reactions for the thermal atomic layer deposition of CuAl2 on itself. The slab was cut from the crystal at rev-vdW-DF2's lattice (a = 6.044, c = 4.870 Å), and is 7.1 Å thick, with its lowest 55% of atoms held and Al outermost. In rev-vdW-DF2 it had the lowest surface energy of 29 endings of 9 low-index faces that aren't polar, each in its smallest cell, at chemical potentials midway between those of the film's equilibria with its two neighbouring solids. In rev-vdW-DF2's tests of this slab with Cl, CO and an adatom, a finer k-mesh than the energies' moved an energy of adsorption by up to 0.07 eV (5.8%), a wider cell (where the site was the same) by 0.02 eV (1.8%), and more held layers by 0.10 eV (8.0%), where the percentages are of those energies' mean size. The film is taken to be this form of the crystal, though it may grow in another, or be amorphous.", "method": "Plane-wave PAW DFT in our DFT code. rev-vdW-DF2 made the structures and vibrations, from starts that learned potentials proposed, and r²SCAN+rVV10, optB88-vdW and RPBE are single points on those structures. optB88-vdW is close kin to rev-vdW-DF2, so their agreement shows little. RPBE has no dispersion, so it binds large fragments too weakly, to the slab and to each other. A star marks what is adsorbed. Energies are electronic, with no zero-point energy unless they say so. PET-MAD ran with D3 dispersion. The slab is Al80Cu30, with its lowest 60 atoms held, in a cell of 1.83 nm² by 27.5 Å, with a dipole correction. Its k-mesh is 2×2 shifted for structures and 3×3 for energies, which are extrapolated from a Gaussian smearing of 0.2 eV. Each energy had a search for lower electronic states. rev-vdW-DF2's also tested for a magnet, and the other methods have spin only where it found one. In a bond or a structure the slab's atoms are marked (s) and the layer's (l), and z is from the slab's highest atom under the layer alone. Atoms count as bonded within 1.22 times the sum of their covalent radii plus 0.1 Å, and hollows of different stacking aren't told apart. Wavenumbers are with the slab held still, so by the reduced mass the stretch of a bond to one of its atoms is too low, by up to about half where that atom is much the lighter. The layer is held still too, so the stretch of a heavy atom's bond to one of its light atoms can be several times too low. The layer's copies are spectators, and whatever the equation names is added to them. Every structure has that same count, which stay whole on the slab but are arranged anew, and its energy is taken against the layer alone, as its own search arranged it, which needn't be the lowest way. What is added can squeeze the spectators into the rest of a small cell, which can cost more than on a wide face at this coverage. Only a metal atom that is added, bare or in a complex, may bond to spectators, and not if one of its ligands is their like. Any other bond to one counts as another species, and so as another step. Whether such a layer would form, or last at a process's temperature, isn't tested here. Each reactant and product is at its lowest found, in a cell of its own with the whole layer. But Al(N(CH3)2)3* was sought by landing the free molecule, so a lower form may lie behind a barrier. A path may pass through such a form, and the values still count from the given one.", "the_layer_alone_in_rev-vdW-DF2": {"copies_by_their_bonds": {"N to 1 Al; O to 2 Al": 2, "O to 2 Al": 1, "N to 1 Al; O to 1 Al": 1}, "it_rebuilds_the_face": "It moves atoms of the slab by up to about 0.8 Å."}, "search": "The learned potential PET-MAD began 18 scans and 40 guesses with the bonds half made, tried tops in 64 further arrangements of the spectators, and refined the lowest. DFT tried 2 of its lowest paths, and a lower one may exist. Moves between sites, of the spectators too, are taken to be faster than the step.", "known_errors": ["Against 15 barriers of small molecules on Ru, Rh, Ir and NiAl, derived from measurements (three are those of functionals that match molecular beams, one of them RPBE), the mean absolute error was 0.41 eV (46% of the mean size) in rev-vdW-DF2, 0.50 (55%) in r²SCAN+rVV10, 0.35 (39%) in optB88-vdW and 0.16 (18%) in RPBE. On average rev-vdW-DF2 put the 7 from the gas 0.56 eV (77%) too low, the 5 splittings on the surface 0.29 eV (31%) too low and the 3 recombinations 0.28 eV (22%) too high. In rev-vdW-DF2, 29 differences between them of over 0.2 eV (0.87 on average) were 58% off, and 86% had the right sign. So rev-vdW-DF2 missed our pass mark (0.2 eV and 25%, with differences under 50% off and 85% right in sign). RPBE met it. Trends between faces are barely tested. No measured case had a halogen, a precursor or a large ligand, or was on Mo or a silicide.", "In all 26 whole reactions that were checked against tabulated enthalpies (of metal halides, carbonyls and RuO₄), all four methods put the way from the gaseous precursor to the film too far uphill, by a mean 1.6 to 1.9 eV a molecule (47% to 57% of the mean size). Their spread doesn't show this error, and how it's shared among the steps is unknown.", "That check is of clean faces. Among spectators only two values were checked, water's binding among O on Ru and CO's barrier to burning among O on Rh (with 0.44 of a layer, against the measured 0.5), and the mean absolute error was 0.18 eV (20% of the mean size) in rev-vdW-DF2, 0.33 (37%) in r²SCAN+rVV10, 0.18 (21%) in optB88-vdW and 0.27 (30%) in RPBE. These are too few for a pass.", "A lower arrangement may exist. A fragment that is no step's reactant has seldom had such a start.", "Of 161 random states and tops on covered faces, a search twice as long from another seed found one lower by over 0.1 eV for 29 (18%), by 1.12 eV at most, and only a higher one for 25. It found one for 1 of the 2 that had none.", "In 14 random cases with no spin in the narrower cells, VASP's r²SCAN+rVV10 gave the saddles' heights over their two ends within 0.008 eV of this program's on average (1.0% of their mean size), and 0.04 eV at worst."], "outcome": "The top is a saddle that was converged on DFT's forces, with a negative curvature along its mode. DFT relaxations from its two sides gave the structures before and after it. Those could stop at 0.05 eV/Å, so either may be a shelf and no true minimum.", "top_above_the_reactants_eV": {"covered": {"rev-vdW-DF2": 1.02, "r²SCAN+rVV10": 1.59, "optB88-vdW": 0.91, "RPBE": 1.2, "range": "0.68 eV, 58% of their mean size (0.68 eV without RPBE)"}, "clean": {"rev-vdW-DF2": 0.87, "r²SCAN+rVV10": 1.09, "optB88-vdW": 0.84, "RPBE": 0.59}}, "top_above_the_free_molecule_eV": {"covered": {"rev-vdW-DF2": -0.1, "r²SCAN+rVV10": 0.07, "optB88-vdW": -0.45, "RPBE": 2.46, "range": "2.91 eV, 378% of their mean size (0.52 eV without RPBE)", "signs": "differ"}, "clean": {"rev-vdW-DF2": -1.82, "r²SCAN+rVV10": -1.83, "optB88-vdW": -1.95, "RPBE": -0.48}}, "rise_of_the_top_from_the_clean_face_eV": {"rev-vdW-DF2": 1.71, "r²SCAN+rVV10": 1.9, "optB88-vdW": 1.51, "RPBE": 2.94, "range": "1.43 eV, 71% of their mean size (0.39 eV without RPBE)", "signs": "agree"}, "rates": {"about": "By transition-state theory, at kT/h over the highest in free energy of the top and the two sides, with no tunnelling, diffusion or count of equivalent paths. Where two fragments meet, a constant is per site, and is to be multiplied by both coverages. The adsorbate's atoms vibrate harmonically on a rigid slab, with imaginary modes and those under 50 cm⁻¹ raised to that, which understates the entropy of what is loosely bound. They leave out the layer's own vibrations and the entropy of its arrangements. The products apart have no energy here, so no rise to them is counted.", "°C": [200, 300, 400], "forward": {"rev-vdW-DF2_zero_point_change_to_the_top_eV": -0.03, "rev-vdW-DF2_prefactor_over_the_top_at_300_°C_per_s": "3.9e+12", "log10_rate_constant_per_s": {"rev-vdW-DF2": [2.1, 3.9, 5.3], "r²SCAN+rVV10": [-4.1, -1.1, 0.9], "optB88-vdW": [3.3, 4.9, 6.1], "RPBE": [0.1, 2.3, 3.9], "range": [7.4, 6.0, 5.2], "range_without_RPBE": [7.4, 6.0, 5.2]}}, "from_the_gas": {"about": "Of an ideal gas that is trapped at every collision, and then either leaves or takes this step, on 15 sites a nm². It assumes a free way to where the path begins, which may be a ready hole in the layer, so the real chance may be orders of magnitude lower.", "collisions_per_site_and_s_at_10_Pa": [6400.0, 5800.0, 5400.0], "log10_chance_per_collision_if_the_way_in_is_free": {"rev-vdW-DF2": [-7.4, -7.4, -7.4], "r²SCAN+rVV10": [-9.3, -9.0, -8.7], "optB88-vdW": [-3.7, -4.4, -4.9], "RPBE": [-34.7, -29.9, -26.6], "range": [31.0, 25.5, 21.7], "range_without_RPBE": [5.6, 4.6, 3.8]}}}, "in_rev-vdW-DF2": {"apart": {"Al(N(CH3)2)3*": "Al to 3 Al; N to 1 Al (×2)"}, "along_the_path": {"before": {"eV_against_the_top_on_the_structures_mesh": -0.85, "parting_Al1–N6_Å": 1.96, "bonded": "Al to 3 Al; N to 1 Al (×2)"}, "top": {"eV_against_the_top_on_the_structures_mesh": 0.0, "parting_Al1–N6_Å": 3.11, "bonded": "Al to 3 Al; N to 1 Al (×2)"}, "after": {"eV_against_the_top_on_the_structures_mesh": -0.04, "parting_Al1–N6_Å": 3.79, "bonded": "Al to 3 Al; N to 1 Al (×2)"}}, "at_the_top": {"bonds_to_the_slab_Å": {"Al1–Al(s)": [2.62, 2.83, 2.88], "N6–Al(s)": [1.89], "N24–Al(s)": [2.02]}, "own_bonds_Å": {"C2–N6": 1.45, "N6–C7": 1.44, "Al1–N15": 1.82, "C11–N15": 1.45, "N15–C16": 1.45, "Al1–N24": 1.95, "C20–N24": 1.48, "N24–C25": 1.49}, "bader_charge_e": -1.32, "bader_charges_e": {"Al1": 1.24, "C2": 0.33, "N6": -1.35, "C7": 0.34, "C11": 0.35, "N15": -1.38, "C16": 0.36, "C20": 0.26, "N24": -1.53, "C25": 0.29}, "work_function_eV": {"the_layer_alone": 2.15, "with_it": 2.75}, "wavenumbers_cm-1": "70i 84 95 99 119 133 138 154 168 179 202 207 217 229 240 254 258 277 287 288 299 307 315 365 373 388 471 503 538 619 888 941 978 1010 1047 1063 1074 1080 1088 1104 1115 1123 1132 1143 1167 1175 1206 1250 1376 1385 1393 1397 1405 1409 1412 1416 1420 1423 1425 1428 1436 1436 1440 1448 1464 1467 2756 2780 2810 2825 2837 2841 2856 2867 2886 2925 2954 2965 2975 3001 3010 3012 3038 3059", "to_the_nearest_spectators_Å": ["H9–H(l) 2.03", "H21–O(l) 2.23", "H3–O(l) 2.26"], "structure_Å": "Al1 0.00 0.00 1.82; C2 -2.54 2.24 2.41; H3 -1.62 2.64 1.96; H4 -3.32 3.03 2.29; H5 -2.37 2.13 3.50; N6 -2.95 0.99 1.82; C7 -4.13 0.51 2.50; H8 -3.95 0.38 3.59; H9 -4.45 -0.46 2.09; H10 -4.99 1.21 2.39; C11 0.68 2.09 3.61; H12 1.56 2.14 4.30; H13 -0.09 2.78 4.01; H14 0.99 2.49 2.63; N15 0.18 0.74 3.47; C16 -0.30 0.23 4.73; H17 -1.20 0.78 5.10; H18 0.47 0.32 5.52; H19 -0.57 -0.84 4.66; C20 0.12 -2.72 2.44; H21 1.11 -2.55 2.00; H22 0.22 -2.62 3.53; H23 -0.18 -3.76 2.20; N24 -0.86 -1.75 1.89; C25 -2.14 -1.85 2.64; H26 -2.34 -0.94 3.22; H27 -2.99 -2.01 1.95; H28 -2.09 -2.70 3.33; Al(s) -0.99 -1.80 -0.13; Al(s) 2.03 -0.76 -0.08; Al(s) -0.04 1.28 -0.46; Al(s) -2.98 0.84 -0.07; H(l) -6.19 -0.96 2.99; O(l) 3.11 -3.53 1.85; O(l) -0.72 4.69 1.62"}}, "notes": ["In RPBE the reactant lies above the free molecule at this structure, so barriers and rates from that state mean little there."], "doubts": ["The barrier to getting through the layer from the gas has no estimate here, and may be what limits this step."], "notes_on_the_results": {"doubts": ["The top, with the layer, moves an atom of the slab by about 0.79 Å, so it doesn't simply lie on the face as that was cut."]}, "run_times": ["a search for a fragment's layers with the learned potential PET-MAD (300 atoms): 11,188 s on 16 vCPUs (AMD EPYC).", "anneals by molecular dynamics, and relaxations with a learned potential, and not DFT (186 atoms): 157 s on one shared H100.", "relaxations with a learned potential, and not DFT (186 atoms): 2 s on one shared H100.", "rev-vdW-DF2 relaxation of a slab in our DFT code, 5 runs (186 atoms): 207 to 468 s each on 16 vCPUs (AMD EPYC).", "rev-vdW-DF2 single point on a slab in our DFT code, with a search for lower electronic states, 2 runs (186 atoms): 115 to 308 s each on 16 vCPUs (AMD EPYC, Intel Xeon).", "a search for a fragment's poses with the learned potential PET-MAD (138 atoms): 2,027 s on 16 vCPUs (AMD EPYC).", "a search for a step's saddles with the learned potential PET-MAD, 2 runs (138 to 214 atoms): 1,009 to 3,550 s each on 16 vCPUs (AMD EPYC, Intel Xeon).", "a search for a fragment's poses among spectators with the learned potential PET-MAD (214 atoms): 4,384 s on 16 vCPUs (Intel Xeon).", "rev-vdW-DF2 search for a saddle and its ends in our DFT code, with the learned potential PET-MAD choosing the steps (214 atoms): 1,573 s on 16 vCPUs (Intel Xeon).", "r²SCAN+rVV10 single point on a slab in our DFT code, with a search for lower electronic states (186 atoms): 252 s on 16 vCPUs (AMD EPYC).", "optB88-vdW single point on a slab in our DFT code, with a search for lower electronic states (186 atoms): 106 s on 16 vCPUs (AMD EPYC).", "RPBE single point on a slab in our DFT code, with a search for lower electronic states (186 atoms): 84 s on 16 vCPUs (AMD EPYC).", "rev-vdW-DF2 single point on a slab in our DFT code, with a search for lower electronic states (214 atoms): 221 s on 32 vCPUs (AMD EPYC).", "r²SCAN+rVV10 single point on a slab in our DFT code, with a search for lower electronic states (214 atoms): 152 s on 32 vCPUs (AMD EPYC).", "optB88-vdW single point on a slab in our DFT code, with a search for lower electronic states (214 atoms): 60 s on 32 vCPUs (AMD EPYC).", "RPBE single point on a slab in our DFT code, with a search for lower electronic states (214 atoms): 47 s on 32 vCPUs (AMD EPYC).", "rev-vdW-DF2 force constants of an adsorbate by finite differences in our DFT code, 5 runs (214 atoms): 789 to 2,152 s each on 16 vCPUs (AMD EPYC, Intel Xeon)."]}